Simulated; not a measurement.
{"step": "CNH* → NH* + C*", "face": "tetragonal WSi₂(112)", "about": "Part of a network of reactions for the thermal atomic layer deposition of WSi2 on itself. The slab was cut from the crystal at rev-vdW-DF2's lattice (a = 3.226, c = 7.858 Å), and is 8.4 Å thick, with its lowest 57% of atoms held and Si outermost. In rev-vdW-DF2 it had the lowest surface energy of 19 endings of 9 low-index faces that aren't polar, each in its smallest cell, at chemical potentials midway between those of the film's equilibria with its two neighbouring solids. In rev-vdW-DF2's tests of this slab with Cl, CO and an adatom, a finer k-mesh than the energies' moved an energy of adsorption by up to 0.005 eV (0.3%), a wider cell (where the site was the same) by 0.04 eV (2.4%), and more held layers by 0.09 eV (5.5%), where the percentages are of those energies' mean size. Its outer atoms shift off their symmetric places, in patterns that lie within 0.02 eV a cell of one another. The film is taken to be this form of the crystal, though it may grow in another, or be amorphous.", "method": "Plane-wave PAW DFT in our DFT code. rev-vdW-DF2 made the structures and vibrations, from starts that learned potentials proposed, and r²SCAN+rVV10, optB88-vdW and RPBE are single points on those structures. optB88-vdW is close kin to rev-vdW-DF2, so their agreement shows little, and RPBE has no dispersion, so it binds large fragments too weakly. A star marks what is adsorbed. Each fragment is alone in its cell on a clean face, where a film that grows is crowded and rough. Energies are electronic, with no zero-point energy unless they say so. The slab is W24Si60, with its lowest 48 atoms held, in a cell of 1.24 nm² by 22.5 Å, with a dipole correction. Its k-mesh is 2×2 shifted for structures and 3×3 for energies, which are extrapolated from a Gaussian smearing of 0.2 eV. Each energy had a search for lower electronic states. rev-vdW-DF2's also tested for a magnet, and the other methods have spin only where it found one. Wavenumbers are with the slab held still, so by the reduced mass the stretch of a bond to one of its atoms is too low, by up to about half where that atom is much the lighter. Reactants and products are each at their lowest found, and apart, from runs that aren't among those timed here. Atoms count as bonded within 1.22 times the sum of their covalent radii plus 0.1 Å, and hollows of different stacking aren't told apart.", "search": "The learned potential PET-MAD began 18 scans and 40 guesses with the bonds half made, and refined the lowest, which it also tried at 24 other places. Another learned potential climbed from 32 copies of the lowest tops. DFT tried 1 of the lowest paths, and a lower one may exist. Moves between sites and conformers are taken to be faster than the step. One calculator jumped between all these structures, which is the likely cause of any warning on its trajectory's energy.", "known_errors": ["Against 15 barriers of small molecules on Ru, Rh, Ir and NiAl, derived from measurements (three are those of functionals that match molecular beams, one of them RPBE), the mean absolute error was 0.41 eV (46% of the mean size) in rev-vdW-DF2, 0.50 (55%) in r²SCAN+rVV10, 0.35 (39%) in optB88-vdW and 0.16 (18%) in RPBE. On average rev-vdW-DF2 put the 7 from the gas 0.56 eV (77%) too low, the 5 splittings on the surface 0.29 eV (31%) too low and the 3 recombinations 0.28 eV (22%) too high. In rev-vdW-DF2, 29 differences between them of over 0.2 eV (0.87 on average) were 58% off, and 86% had the right sign. So rev-vdW-DF2 missed our pass mark (0.2 eV and 25%, with differences under 50% off and 85% right in sign). RPBE met it. Trends between faces are barely tested. No measured case had a halogen, a precursor or a large ligand, or was on Mo or a silicide.", "A random 162 steps were searched again on PET-MAD alone, about three times as hard and from another seed. In rev-vdW-DF2 its top was over 0.1 eV lower (about 14% of a typical barrier) in 24, and that much higher in 11. Only 10 of the lower ones were converged saddles that lead to the products, and those were at most 0.5 eV lower.", "As a test of the program alone, VASP made r²SCAN+rVV10 single points on the same structures for 1099 steps of smaller fragments without spin. Its barriers differed from our DFT code's by a mean 0.004 eV (0.6% of their mean size), and by at most 0.03."], "outcome": "The top is a saddle that was converged on DFT's forces, with a negative curvature along its mode. DFT relaxations from its two sides gave the structures before and after it. Those could stop at 0.05 eV/Å, so either may be a shelf and no true minimum.", "top_above_the_reactants_eV": {"rev-vdW-DF2": 0.96, "r²SCAN+rVV10": 0.96, "optB88-vdW": 0.91, "RPBE": 0.94, "range": "0.05 eV, 5% of their mean size (0.05 eV without RPBE)"}, "reaction_energy_eV": {"rev-vdW-DF2": -0.34, "r²SCAN+rVV10": -0.29, "optB88-vdW": -0.43, "RPBE": -0.29, "range": "0.14 eV, 41% of their mean size (0.14 eV without RPBE)", "signs": "agree"}, "rates": {"about": "By transition-state theory, at kT/h over the highest in free energy of the top and the two sides, with no tunnelling, diffusion or count of equivalent paths. Where two fragments meet, a constant is per site, and is to be multiplied by both coverages. The adsorbate's atoms vibrate harmonically on a rigid slab, with imaginary modes and those under 50 cm⁻¹ raised to that, which understates the entropy of what is loosely bound.", "°C": [200, 300, 400], "forward": {"rev-vdW-DF2_zero_point_change_to_the_top_eV": -0.09, "rev-vdW-DF2_prefactor_over_the_top_at_300_°C_per_s": "1.6e+13", "log10_rate_constant_per_s": {"rev-vdW-DF2": [3.8, 5.5, 6.7], "r²SCAN+rVV10": [3.8, 5.5, 6.7], "optB88-vdW": [4.3, 5.9, 7.1], "RPBE": [4.0, 5.7, 6.9], "range": [0.5, 0.4, 0.4], "range_without_RPBE": [0.5, 0.4, 0.4]}}, "backward": {"rev-vdW-DF2_zero_point_change_to_the_top_eV": -0.06, "rev-vdW-DF2_prefactor_over_the_top_at_300_°C_per_s": "1.6e+13", "log10_rate_constant_per_s": {"rev-vdW-DF2": [-0.1, 2.3, 4.0], "r²SCAN+rVV10": [0.5, 2.8, 4.4], "optB88-vdW": [-0.5, 1.9, 3.7], "RPBE": [0.7, 2.9, 4.5], "range": [1.2, 1.0, 0.8], "range_without_RPBE": [1.0, 0.9, 0.7]}}}, "in_rev-vdW-DF2": {"apart": {"CNH*": "C to 2 Si and 1 W; N to 1 Si and 1 W", "C*": "C to 2 Si and 1 W", "NH*": "N to 2 Si and 1 W"}, "along_the_path": {"before": {"eV_against_the_top_on_the_structures_mesh": -0.95, "parting_C1–N2_Å": 1.44, "bonded": "C to 2 Si and 1 W; N to 1 Si and 1 W"}, "top": {"eV_against_the_top_on_the_structures_mesh": 0.0, "parting_C1–N2_Å": 2.16, "bonded": "C to 2 Si and 1 W; N to 1 Si and 1 W"}, "after": {"eV_against_the_top_on_the_structures_mesh": -0.07, "parting_C1–N2_Å": 2.56, "bonded": "C to 2 Si and 1 W; N to 1 Si and 1 W"}}, "at_the_top": {"bonds_to_the_slab_Å": {"C1–Si(s)": [1.79, 1.84], "C1–W(s)": [2.23], "N2–Si(s)": [1.7], "N2–W(s)": [2.28]}, "own_bonds_Å": {"N2–H3": 1.02}, "bader_charge_e": -2.83, "bader_charges_e": {"C1": -1.74, "N2": -1.48, "H3": 0.39}, "work_function_eV": {"clean": 4.63, "with_it": 4.57}, "d_band_centre_of_the_bonded_atoms_when_clean_eV": -0.31, "largest_move_of_a_slab_atom_Å": 0.67, "wavenumbers_cm-1": "199i 258 302 434 511 677 800 831 3439", "structure_Å": "C1 0.00 0.00 0.52; N2 -0.76 -1.98 0.90; H3 -0.10 -2.45 1.52; W(s) -0.01 -1.44 -1.19; Si(s) -1.04 1.12 -0.41; Si(s) 1.80 0.08 0.14; Si(s) -2.00 -2.70 -0.02"}}, "doubts": ["Some of these results are doubtful; see the notes after them."], "notes_on_the_results": {"doubts": ["CNH* moves distant atoms of the slab by up to 0.55 Å, so its energy may include a change of the face itself.", "C* moves distant atoms of the slab by up to 0.41 Å, so its energy may include a change of the face itself.", "The top moves distant atoms of the slab by up to 0.52 Å, so its energy may include a change of the face itself."]}, "run_times": ["a search for a fragment's poses with the learned potential PET-MAD (87 atoms): 173 s on 16 vCPUs (AMD EPYC).", "a search for a step's saddles with the learned potential PET-MAD (87 atoms): 762 s on 16 vCPUs (AMD EPYC).", "rev-vdW-DF2 search for a saddle and its ends in our DFT code, with the learned potential PET-MAD choosing the steps (87 atoms): 292 s on 16 vCPUs (Intel Xeon).", "rev-vdW-DF2 relaxation of a slab in our DFT code (84 atoms): 26 s on 16 vCPUs (AMD EPYC).", "rev-vdW-DF2 single point on a slab in our DFT code, with a search for lower electronic states, 3 runs (84 to 87 atoms): 18 to 300 s each on 16 vCPUs (AMD EPYC).", "r²SCAN+rVV10 single point on a slab in our DFT code, with a search for lower electronic states, 2 runs (84 to 87 atoms): 68 to 142 s each on 16 vCPUs (AMD EPYC, Intel Xeon).", "optB88-vdW single point on a slab in our DFT code, with a search for lower electronic states, 2 runs (84 to 87 atoms): 23 to 47 s each on 16 vCPUs (AMD EPYC, Intel Xeon).", "RPBE single point on a slab in our DFT code, with a search for lower electronic states, 2 runs (84 to 87 atoms): 18 to 72 s each on 16 vCPUs (AMD EPYC, Intel Xeon).", "searches for saddles and their ends with a learned potential, and not DFT (87 atoms): 21 s on one shared H100.", "rev-vdW-DF2 force constants of an adsorbate by finite differences in our DFT code (87 atoms): 432 s on 16 vCPUs (AMD EPYC)."]}